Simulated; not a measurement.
{"subject": "Segregation of W in place of Cu to the coincidence interface of Al-terminated θ-CuAl2(001) with two sheets of graphene", "series": ["Guests in place of Cu at the coincidence interface of Al-terminated θ-CuAl2(001) with two sheets of graphene, in which the guest changes", "W in place of Cu at the interfaces of CuAl2 (θ phase), in which the other material or the faces that meet changes"], "method": "Plane-wave PAW r²SCAN+rVV10, at a cutoff of 450 eV, with no spin–orbit coupling, zero-point energy or entropy. The periodic cell has 170 sites and one guest for every 1.08 nm² of the interface, 8.5 Å from its images. Its size is fixed, and its second interface, whose atoms are held, is 13.3 Å away across the CuAl2. The learned potential PET-MAD proposed forms at the interface from 32 starts. r²SCAN+rVV10 relaxed 3 of those forms, mostly the likeliest to be lowest. The perfect crystal, in a cell of 96 sites, was searched likewise. Throughout, the perfect crystal included, the guest replaces one Cu atom. It may prefer another sort of site, which isn't compared here. A guest beside a vacancy wasn't tried, and a large one may lie lower there. Nor was it tried on the sites of the C or inside that, where it may lie lower. Relaxations ran to 0.015 eV/Å, looser than the program's default, on 5 k-points with a Gaussian smearing of 0.25 eV. Each energy is a single point on 27 k-points, at a smearing of 0.15 eV, with a search for lower electronic states, extrapolated to no smearing. In those the program solves a few k-points and interpolates to the rest, which isn't its default, and the search's trials take a coarser mesh. The other cells' meshes are about as dense. The other methods are such single points on r²SCAN+rVV10's lowest structures, scaled to their own volume of CuAl2: rev-vdW-DF2 (390 eV, lengths × 1.0121) and RPBE+D4 (390 eV, lengths × 0.9952). Neighbours are an element's atoms up to 1.25 times as far as its nearest. A segregation energy is a form's energy less that of the guest's lowest form in the perfect crystal, so a negative one means that the interface binds it. Whether the guest would dissolve or precipitate isn't tested.", "known_errors": "In our tests on 6 cases at interfaces, twice the area moved the lowest segregation energy by 0.04 eV on average (8% of the mean size, and at most 0.11 eV), and the change in the work of separation by 0.07 eV on average (8% of the mean size, and at most 0.18 eV). Harder searches on other potentials found a form over 0.05 eV lower, in the bulk or at the interface, in none of 20 random cases, and on the faces in 4 of 20. None of those tests had a compound wire or SiO2. ", "lab_check": "Too few measurements could be compared to pass or fail our segregation energies at interfaces. Against the only one, a loosely measured enthalpy at Al's interface with Al₂O₃, r²SCAN bound the guest too weakly, by 57% of the measured size.", "clean_interface": {"method": "r²SCAN+rVV10", "surface_cells_of_wire_and_partner": [3, 20], "angle_between_their_shortest_lattice_vectors_deg": 15.0, "wire_strain_percent": 0, "partner_principal_strains_percent": [3.5, -0.4], "wire_thickness_A": 13.3, "partner_thickness_A": 6.5, "wire_atoms_in_a_full_layer": 18, "wire_atoms_added_at_the_interface": 0, "wires_outer_layers": [{"atoms": 12, "spacing_from_the_partners_first_layer_A": 3.49}, {"atoms": 6, "spacing_from_the_partners_first_layer_A": 4.45}], "pairs_across_the_interface": {"Al-C": {"shortest_A": 3.5}, "Cu-C": {"shortest_A": 4.48}}, "work_of_separation_J_m2": 0.35, "work_of_parting_one_layer_within_the_wire_J_m2": 2.4, "found_by": "learned potentials' searches over translations and the number of the wire's formula units, with the lowest forms relaxed in r²SCAN+rVV10. The orientation and termination were chosen, and the interface was kept sharp."}, "doubts": ["Some of these results are doubtful; see the notes after them."], "in_the_perfect_crystal": [{"form": "in place of Cu", "r²SCAN+rVV10": {"site_without_the_guest": {"neighbours": "2 Cu at a mean 2.39 Å and 8 Al at a mean 2.55 Å", "Voronoi_volume_A3": 12.0}, "guest_to_neighbours_A": {"Cu": [2.46, 2.46], "Al": [2.61, 2.61, 2.61, 2.61, 2.61, 2.61, 2.61, 2.61]}, "guest_Voronoi_volume_A3": 12.9, "largest_move_of_the_host_A": 0.07, "guest_Bader_charge_e": -3.62}}], "at_the_interface": [{"form": "in place of Cu, 2.7 Å from the plane", "such_places_per_nm2": 1.86, "r²SCAN+rVV10": {"site_without_the_guest": {"neighbours": "1 Cu at a mean 2.47 Å and 8 Al at a mean 2.54 Å", "Voronoi_volume_A3": 13.6}, "guest_to_neighbours_A": {"Al": [2.54, 2.54, 2.56, 2.58, 2.64, 2.65, 2.65, 2.66], "Cu": [2.61]}, "guest_Voronoi_volume_A3": 15.1, "largest_move_of_the_host_A": 0.4, "guest_Bader_charge_e": -3.69, "segregation_energy_eV": -0.09}}, {"form": "in place of Cu, 2.7 Å from the plane", "such_places_per_nm2": 1.86, "r²SCAN+rVV10": {"site_without_the_guest": {"neighbours": "1 Cu at a mean 2.45 Å and 8 Al at a mean 2.53 Å", "Voronoi_volume_A3": 13.4}, "guest_to_neighbours_A": {"Al": [2.54, 2.54, 2.56, 2.58, 2.64, 2.65, 2.66, 2.66], "Cu": [2.6]}, "guest_Voronoi_volume_A3": 15.0, "largest_move_of_the_host_A": 0.42, "guest_Bader_charge_e": -3.72, "segregation_energy_eV": -0.05}}, {"form": "in place of Cu, 2.7 Å from the plane", "such_places_per_nm2": 1.86, "r²SCAN+rVV10": {"site_without_the_guest": {"neighbours": "1 Cu at a mean 2.45 Å and 8 Al at a mean 2.53 Å", "Voronoi_volume_A3": 13.4}, "guest_to_neighbours_A": {"Al": [2.54, 2.54, 2.55, 2.58, 2.63, 2.65, 2.66, 2.66], "Cu": [2.6]}, "guest_Voronoi_volume_A3": 15.0, "largest_move_of_the_host_A": 0.45, "guest_Bader_charge_e": -3.72, "segregation_energy_eV": -0.04}}], "lowest_form": {"segregation_energy_eV": {"r²SCAN+rVV10": -0.09, "rev-vdW-DF2": -0.05, "RPBE+D4": -0.27}, "agreement": "In r²SCAN+rVV10 and RPBE+D4 the interface binds the guest. In rev-vdW-DF2 the value is within 0.05 eV of zero. They span 0.22 eV, or 81% of the largest."}, "cohesion": {"method": "The cell is parted between its two materials by 13 Å of vacuum, with a dipole correction, and relaxed. The change in the work of separation is the guest's energy on the faces less that in its lowest form at the interface (Rice and Wang's measure), so a positive one strengthens it and a negative one embrittles it. This is ideal brittle parting, with no plasticity, and it matters only as far as the guest gathers there. r²SCAN+rVV10 relaxed 1 of the potential's forms on the faces. The two materials stay joined at the cell's second interface.", "lab_check": "This sort missed its lab check, of the sign of a guest's effect on adhesion. With the guest in the lowest form that counted on either face, r²SCAN (in some cases r²SCAN+rVV10) had the right sign in 12 of 13 cases where it lowers a measured adhesion, and in 6 of 11 where it raises one (3 of 11 before we found values on oxides' faces unsound, and stopped counting them). With the guest kept on the wire's face those were 9 of 13 and 9 of 11. Most of the measurements are loose, and a bare face can be far more reactive than a real one.", "doubts": ["Some of these results are doubtful; see the notes after them."], "with_the_guest_on_the_face_of_the_wire": {"form": "in place of Cu, 0.8 Å beneath the outermost plane of the face of CuAl2, though open to the vacuum", "r²SCAN+rVV10": {"site_without_the_guest": {"neighbours": "1 Cu at a mean 2.45 Å and 8 Al at a mean 2.53 Å", "Voronoi_volume_A3": 13.6}, "guest_to_neighbours_A": {"Al": [2.54, 2.54, 2.57, 2.58, 2.64, 2.65, 2.66, 2.66], "Cu": [2.62]}, "largest_move_of_the_host_A": 0.46, "guest_Bader_charge_e": -3.72, "change_in_work_function_eV": 0.14, "segregation_energy_eV": -0.13}, "change_in_work_of_separation_eV_per_guest": {"r²SCAN+rVV10": -0.05, "rev-vdW-DF2": -0.02, "RPBE+D4": 0.07}, "at_this_coverage": {"r²SCAN+rVV10": {"J_m2": -0.01, "percent_of_the_clean_work": -2.1}}, "agreement": "In RPBE+D4 it raises the work of this parting, which may not be the easiest. In r²SCAN+rVV10 and rev-vdW-DF2 the value is within 0.05 eV of zero. They span 0.12 eV, or 171% of the largest."}, "with_the_guest_on_the_face_of_the_other_material": "No form there counted, so there's no value, though that parting may be the easier one.", "notes_on_the_results": {"doubts": ["In RPBE+D4, on the faces, the program questioned a state or an energy (dispersion_reference_change)."]}}, "structure": {"about": "The lowest form at the interface, relaxed in r²SCAN+rVV10, in Å, from the guest outwards. The interface is normal to z.", "cell": [[5.99, 5.99, 0.0], [-11.981, 5.99, 0.0], [-0.42, -0.42, 19.72]], "atoms": "W 0.00 0.00 0.00; Al -0.84 -2.22 0.91; Al 0.86 2.21 0.91; Al 2.28 -0.78 0.88; Al -2.30 0.79 0.86; Cu -0.01 0.02 -2.61; Al 0.98 -2.02 -1.40; Al 2.03 0.98 -1.40; Al -0.99 2.05 -1.37; Al -2.05 -0.95 -1.40; Cu -2.99 -2.99 -0.13; Cu 3.02 -2.96 -0.18; Cu -3.04 3.01 -0.16; Al -1.04 4.12 0.83; Al 1.08 -4.13 0.85; Al -0.96 -3.96 -1.54; C 0.36 0.40 4.32; Al 3.98 -0.92 -1.55; Al -3.99 0.97 -1.49; Al 0.93 4.01 -1.50; C -0.64 -0.60 4.33; Al -0.99 -2.01 -3.82; Al 0.96 2.05 -3.82; Al 2.02 -0.95 -3.85; Al -2.03 0.99 -3.83; Al -4.24 -1.09 0.95; Al 4.25 1.10 0.92; C 1.76 0.00 4.32; C -0.04 1.80 4.32; C -0.23 -1.99 4.32; C -2.03 -0.20 4.32; Cu 2.98 -2.95 -2.65; Cu 2.98 3.01 -2.59; Cu -2.98 3.00 -2.63; Cu -0.02 0.01 -5.00; C 2.16 -1.39 4.31; C -1.43 2.20 4.31; C 1.16 -2.40 4.32; C -2.44 1.20 4.31; C 2.76 1.00 4.33; C 0.96 2.80 4.32; Al 4.96 -1.85 0.85; C -1.24 -3.00 4.32; C -3.03 -1.20 4.32; C 2.36 2.40 4.33; Al -3.95 -0.93 -3.83; Al 0.95 -3.91 -3.88; Al 3.93 0.97 -3.86; Al -0.96 3.97 -3.85; Al 2.05 -5.00 -1.56; Al -2.06 5.05 -1.53; Al -5.18 2.21 0.75; C -2.63 -2.59 4.32; C 3.56 -1.80 4.32; C -1.84 3.59 4.31; C 1.56 -3.79 4.31; C -3.83 1.60 4.31; C 4.15 0.60 4.33; Cu 6.03 0.00 -0.35; Cu -6.04 0.10 -0.25; C -4.43 -0.79 4.32; C 4.56 -0.79 4.33; C -0.83 4.60 4.32; Al 3.86 -5.08 0.72; C 0.56 -4.79 4.32; C -4.83 0.60 4.32; Al 5.03 -3.89 -1.51; Cu 2.98 3.01 -5.01; Cu 3.00 -2.97 -5.05; Cu -2.99 3.02 -5.04; Cu -6.02 0.05 -2.68; Al 2.02 0.96 -6.21; Cu 6.01 0.01 -2.74; Al 0.95 -2.03 -6.22; Al -2.06 -0.95 -6.21; Al -0.96 2.05 -6.23; Al -5.02 2.06 -3.86; Al 5.03 -2.02 -3.89; C 3.96 -3.19 4.32; C 2.96 -4.19 4.32; C -3.23 4.00 4.32; C -4.23 2.99 4.32; C 5.16 1.60 4.33; C -5.43 -1.80 4.33; Al 6.93 -2.03 -1.55; Cu -0.02 -0.01 -7.41; Al 0.94 3.95 -6.20; Al -3.92 0.97 -6.22; Al 3.93 -0.92 -6.24; Al 3.95 -4.99 -3.87; C 5.95 -1.20 4.33; Al -3.94 5.04 -3.89; C -6.23 1.00 4.32; C -0.66 -0.65 7.67; C -1.06 0.76 7.62; C 0.74 -1.05 7.63; C 5.35 -3.59 4.33; C -0.06 1.75 7.60; C 1.74 -0.05 7.60; C 3.36 -5.59 4.33; Cu -5.98 0.02 -5.06; C 1.33 1.34 7.62; Cu 6.00 0.03 -5.09; C -1.67 -1.65 7.62; C 1.13 -2.44 7.62; C -2.45 1.15 7.61; Al 7.99 -0.94 0.76; C 6.35 -2.59 4.33; C 6.95 -0.20 4.33; C 3.13 -0.45 7.60; C -0.46 3.15 7.59; Al 2.07 -5.01 -6.24; Al 5.03 2.08 -6.22; C -1.26 -3.04 7.60; Al -2.04 5.06 -6.23; C -3.05 -1.24 7.60; C 0.14 -3.44 7.59; C -3.46 0.15 7.60; C 2.34 2.35 7.67; C -7.23 0.00 4.32; Cu 2.97 2.99 -7.42; C -2.86 2.55 7.66; Cu 3.01 -2.97 -7.45; C 2.53 -2.84 7.68; Cu -2.98 3.02 -7.45; C 3.54 -1.84 7.62; C -1.85 3.55 7.61; C 4.13 0.55 7.61; C 3.74 1.95 7.62; Al 0.91 2.01 -8.55; Al 2.02 -0.94 -8.56; Al -2.07 0.96 -8.55; Al -1.00 -2.07 -8.55; Al 5.05 -3.91 -6.23; C -4.06 -2.24 7.63; C 0.55 -4.83 7.61; C -4.84 0.56 7.62; C -4.26 2.95 7.64; C 2.94 -4.24 7.66; C 4.93 -2.25 7.60; C -2.26 4.94 7.61; C 8.35 -0.60 4.32; C 1.93 -5.25 7.61; C -5.26 1.94 7.60; C 5.53 0.15 7.66; Al 0.98 -3.90 -8.56; Al 3.94 0.94 -8.55; Al -3.95 -0.96 -8.56; Al -0.92 3.99 -8.56; Cu -5.97 0.03 -7.44; C -5.45 -1.85 7.62; Cu 6.00 0.04 -7.45; Al 6.96 -2.02 -6.25; C -5.85 -0.45 7.68; C 5.93 -1.25 7.64; Cu -0.08 -0.07 -9.80; C 4.33 -4.64 7.62; C 5.33 -3.64 7.60; Al -5.01 2.08 -8.56; Al 5.07 -2.00 -8.56; C -7.25 -0.04 7.66; Cu 2.92 2.93 -9.80; Cu 3.04 -2.93 -9.81; Al 3.98 -4.99 -8.56; Cu -2.94 3.05 -9.81; C 7.33 -1.64 7.61; C 8.33 -0.65 7.60; Cu -5.94 0.05 -9.81; Cu 6.03 0.07 -9.81; Al 8.07 -0.90 -8.56"}, "notes_on_the_results": {"doubts": ["In RPBE+D4, at the interface, the program questioned a state or an energy (dispersion_reference_change)."]}, "run_times": ["r²SCAN+rVV10 stresses of the perfect crystal, for its lattice, in the DFT code (6 atoms): 122 s on 16 vCPUs (AMD EPYC).", "relaxations with the learned potential PET-MAD, which propose the guest's sites, 3 runs (96 to 170 atoms): 72 to 402 s each on 16 vCPUs (AMD EPYC).", "r²SCAN+rVV10 relaxation, 9 runs (96 to 170 atoms): 96 to 2,552 s each on 8 vCPUs (AMD EPYC, AMD EPYC 9755, Intel Xeon 6975P-C).", "r²SCAN+rVV10 single point, with a search for lower electronic states, in the DFT code (96 atoms): 404 s on 8 vCPUs (Intel Xeon).", "r²SCAN+rVV10 single point, with a search for lower electronic states, in the DFT code, 5 runs (96 to 170 atoms): 22 to 39 s each on one H100.", "rev-vdW-DF2 stresses of the perfect crystal, for its lattice, in the DFT code (6 atoms): 88 s on 16 vCPUs (AMD EPYC).", "rev-vdW-DF2 single point, with a search for lower electronic states, in the DFT code, 2 runs (96 atoms): 165 to 289 s each on 8 vCPUs (AMD EPYC, Intel Xeon 6975P-C).", "RPBE+D4 stresses of the perfect crystal, for its lattice, in the DFT code (6 atoms): 64 s on 16 vCPUs (AMD EPYC).", "RPBE+D4 single point, with a search for lower electronic states, in the DFT code, 2 runs (96 atoms): 210 to 271 s each on 8 vCPUs (AMD EPYC, AMD EPYC 9755).", "r²SCAN+rVV10 single point, with a search for lower electronic states, in the DFT code, 2 runs (170 atoms): 30 to 40 s each on one H200.", "rev-vdW-DF2 single point, with a search for lower electronic states, in the DFT code, 2 runs (170 atoms): 21 to 27 s each on one H100.", "rev-vdW-DF2 single point, with a search for lower electronic states, in the DFT code, 2 runs (170 atoms): 19 to 22 s each on one H200.", "RPBE+D4 single point, with a search for lower electronic states, in the DFT code, 2 runs (170 atoms): 22 to 39 s each on one H100.", "RPBE+D4 single point, with a search for lower electronic states, in the DFT code, 2 runs (170 atoms): 18 to 20 s each on one H200.", "r²SCAN+rVV10 relaxation, in which at least one calculation stopped for want of memory: 300 s on 8 vCPUs (AMD EPYC).", "r²SCAN+rVV10 relaxation (170 atoms): 39 s on one H100."]}